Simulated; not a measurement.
{"formula": "Fe14GaAl", "space_group": "Cmmm", "property": "magnetic moments under pressure", "method": {"name": "r²SCAN, from cells of slightly less and more volume with the shape and atoms relaxed, at 0 K", "program": "dft", "known_error": "In our tests of r²SCAN on three strongly magnetic metals, the net moment's fall with pressure was within 12% of the measured one in two of them, but three times too small in YFe₂, and in 29 crystals whose d ln m/d ln V was 1 or more, another meta-GGA found no magnetic order in half, and typically differed by a factor of two in the rest."}, "notes": ["The remaining notes are on the crystal's structure and ground state.", "r²SCAN puts the magnetic metals Cr, Fe and Co too low in energy beside many of their compounds, so one that has been made can seem unstable, most of all where that element is among its competing phases.", "r²SCAN can give a metal moments that are too large, or that the real one lacks, and can choose the wrong order."], "caution": "Some of these results are doubtful; see the notes after them.", "values": {"log_moment_slope_with_log_volume": 0.64, "hydrostatic_bulk_modulus_GPa": 163}, "structure": {"cell": {"a": 5.925, "b": 8.041, "c": 8.019}, "sites": [["Fe", "2a", 0, 0, 0], ["Fe", "2b", 0.5, 0, 0], ["Fe", "4e", 0.25, 0.25, 0], ["Fe", "4f", 0.25, 0.25, 0.5], ["Fe", "8n", 0, 0.2482, 0.2544], ["Fe", "8o", 0.251, 0, 0.244], ["Ga", "2c", 0.5, 0, 0.5], ["Al", "2d", 0, 0, 0.5]], "relaxed_in": "r²SCAN", "starting_structure": "a calculated one from the Alexandria database"}, "ground_state": {"method": "r²SCAN", "program": "dft", "energy_above_hull_meV_per_atom": 23, "magnetic_order": "ferromagnetic"}, "notes_on_the_results": {"notes": ["With 2% less and more volume (steps of 0.02 in ln V), and the shape and atoms relaxed, in the same magnetic order, the pressure changes by +3.39 and −3.11 GPa, which is a bulk modulus of 163 GPa. Each 1% of volume changes a by 0.41%, b by 0.29% and c by 0.30%.", "The integral of the spin density's size, which is 2.55 μB per atom, changes by −1.31% when squeezed and by +1.26% when stretched, so d ln m/d ln V is 0.64. The net moment changes by −0.408 and +0.384 μB per formula unit.", "Its elastic constants didn't settle whether the structure is mechanically stable, and these results are for it with its symmetry kept."]}, "run_times": {"this_property": ["r²SCAN relaxation in a fixed cell, 8 runs (16 atoms, 500 k-points, spin-polarised): from 40 s to 60 s (both of those: 2 steps) on 16 vCPUs (AMD EPYC), summing to 6.8 min."]}}